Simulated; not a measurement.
{"formula": "Zn5Se4S", "space_group": "R3m", "property": "point defect", "of": {"defect": "Se on S's site"}, "method": {"name": "r²SCAN supercell at one k-point, searched from several starting structures in PBEsol, corrected for its size, and set against HSE06's band edges", "program": "VASP 6.6.1, with our DFT code for the band edges and the permittivity, and pydefect 0.10.1 for the correction", "known_error": "This sort of defect wasn't checked systematically, but donors' levels deeper than 0.1 eV were 0.4 eV from measured ones on average, and anion vacancies' 0.6 eV; formation energies were 0.5 eV off for Schottky and Frenkel pairs, nearly all in halides, and a like calculation of neutral oxygen vacancies was 0.8 eV off."}, "notes": ["Charges from +2 to −2 were calculated, in a supercell of 70 atoms whose images lie 10.5 Å apart. There, at one mean-value k-point, away from Γ, VASP relaxed 13 defect structures with PBEsol, and then, with r²SCAN, the best at each charge that the defect held. A relaxation stops, often at its first step in the second functional, once it is predicted to gain under 4 meV more in the first or 8 meV in the second, and that gain is counted. One that runs out of steps may have up to 50 meV left. The size correction (after Kumagai and Oba) uses a static permittivity of 9.3 to 9.4 by axis.", "An electron that might trap itself beside it wasn't sought. Only the nearest neighbours are listed, so longer bonds may be left out. HSE06 often makes so wide a gap too narrow, by a few tenths of an eV or, in the widest, by over 2 eV, so levels may lie further from one edge or both than is given, and one just inside the true gap may be missed. The edges' error also passes into the formation energies of charged states, and of those with a shallow or localised carrier.", "The remaining notes are on the crystal's structure and ground state.", "The gap in r²SCAN is typically 20 to 30% too narrow, by our tests."], "caution": "Some of these results are doubtful; see the notes after them.", "structure": {"cell": {"a": 3.967, "c": 48.6}, "sites": [["Zn", "3a", 0, 0, 0], ["Zn", "3a", 0, 0, 0.1978], ["Zn", "3a", 0, 0, 0.3956], ["Zn", "3a", 0, 0, 0.5988], ["Zn", "3a", 0, 0, 0.7968], ["Se", "3a", 0, 0, 0.1474], ["Se", "3a", 0, 0, 0.5484], ["Se", "3a", 0, 0, 0.7464], ["Se", "3a", 0, 0, 0.9495], ["S", "3a", 0, 0, 0.3476]], "relaxed_in": "r²SCAN", "starting_structure": "a calculated one from the Materials Project"}, "values": {"host_band_gap_eV": 2.45, "stable_charges": [0], "transition_levels": [], "formation_energy_with_fermi_level_at_valence_band_top_eV": {"0": -0.14}, "formation_energy_with_fermi_level_in_mid_gap_eV": -0.14, "growth_for_these_energies": {"favours_the_defect": "most", "chemical_potentials_from_elements_at_0_K_eV": {"Se": 0.0, "S": -0.26}, "in_equilibrium_with": ["the phases into which the crystal would decompose, in its place", "solid ZnSe from the Materials Project"]}}, "ground_state": {"method": "r²SCAN", "program": "our DFT code", "energy_above_hull_meV_per_atom": 8, "magnetic_order": "none"}, "repeats": [{"of": "the study of a defect", "report": ["With r²SCAN, our DFT code recomputed the charge states that are stable or nearly so, on VASP's structures, with its own PAW files and elemental energies. The conditions of growth, the permittivity and HSE06's shift of the band edges weren't recomputed. Our DFT code's orbitals weren't examined, so VASP's runs decide which states count, and which of them move with a band edge. VASP's values are in brackets. Counting from the valence-band top, it has no level in the gap. The defect's formation energy in mid-gap is −0.10 eV (−0.15 eV).", "VASP finds no donor level, and the states that our DFT code repeated give none. VASP finds no acceptor level, and the states that our DFT code repeated give none."], "run_times": {"this_calculation": ["Our DFT code, r²SCAN single point, 2 runs (70 atoms, 1 k-point): 48 s each on 4 vCPUs (AMD EPYC).", "Our DFT code, r²SCAN single point with band energies (10 atoms, 100 k-points, bands at 26 k-points): 17 s on 4 vCPUs (AMD EPYC).", "Together these used 7.5 vCPU-minutes."]}}], "notes_on_the_results": {"notes": ["Its formation energy is below zero at every Fermi level, so either the crystal takes up this defect in bulk, or a competing phase that would limit it isn't listed.", "Aligned by the mean electrostatic potential, HSE06's valence-band top lies 0.34 eV below r²SCAN's, and its conduction-band bottom 0.22 eV above r²SCAN's, whose gap is 1.89 eV with the supercell's settings. Unless it is said below, a deep level stays put while those edges move, so its depth changes by that edge's shift.", "The defect is neutral at every Fermi level, with no level in the gap.", "At a charge of 0, it has 4 Zn at 2.43 to 2.48 Å, where S had 4 Zn at 2.33 to 2.39 Å.", "These energies put the crystal 8 meV per atom above its competing phases of other formulas, which is within the functional's error, so it is taken as level with them, which narrows the chemical potentials' range or fixes them."]}, "run_times": {"this_property": ["Our DFT code, r²SCAN single point (10 atoms, 49 k-points): 9 s on 4 vCPUs (AMD EPYC).", "Our DFT code, HSE06 single point (10 atoms, 49 k-points): 25 s on 16 vCPUs (AMD EPYC).", "Our DFT code, r²SCAN single point with band energies (10 atoms, 100 k-points, bands at 4 k-points): 13 s on 4 vCPUs (AMD EPYC).", "Our DFT code, r²SCAN DFPT Γ-point phonons, permittivity and Born charges with their ground state (10 atoms, 100 k-points, further k-points of its own for the field's response): 76 s on 16 vCPUs (AMD EPYC).", "pydefect, finite-size charge corrections, 12 runs: 2 to 3 s each on 4 vCPUs (AMD EPYC), summing to 26 s.", "Its runs, timed or not, include those on the perfect crystal, and any on an element, but not those behind its hull of competing phases."]}}